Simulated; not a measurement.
{"formula": "Rb2Np2O7", "space_group": "Imma", "property": "effective masses", "method": {"name": "r²SCAN without spin–orbit coupling or phonons, as the bare bands' conductivity masses, averaged over each edge's carriers at 300 K", "program": "The DFT code and BoltzTraP2 26.3.1"}, "notes": ["A carrier's mass is the harmonic mean over directions.", "The distance to the next band is the least at one k-point, among the states within 0.1 eV of the edge.", "A density-of-states mass is that of one band with both spins which would hold as many carriers.", "The moments are held in their order, which a real crystal may have lost at 300 K. Another order, even of nearly the same energy, can halve or double a heavy mass.", "Values are capped at 50 mₑ. A heavier mass is only rough, and the interpolation's noise can make it far too light.", "In reality an actinide's 5f bands are much changed by spin–orbit coupling and by correlation, which are left out, so the figures for any edge that is made of them are only a rough guide.", "Coordinates of k are in the reciprocal axes of the conventional cell.", "The remaining notes are on the crystal's structure and ground state.", "A partly filled 5f shell has several states in r²SCAN, and a calculation can end in one that is up to 0.1 eV per atom above the lowest, with another gap and another ranking of the magnetic orders.", "The ground state's moments on neptunium are the spins alone, without the orbital moments that spin–orbit coupling brings. The real moments on neptunium, and their order, may be quite different, or they may vanish.", "r²SCAN puts the filled 5f levels of neptunium too high and the empty ones too low, so the real gap may be much wider than r²SCAN's, as it was by 1.5 to 2 eV in our tests of three dioxides.", "With spin–orbit coupling a gap in r²SCAN is usually too narrow, so it needn't be nearer the real one than the gap without.", "r²SCAN can choose the wrong magnetic order, or give one to a crystal that really has none."], "caution": "Some of these results are doubtful; see the notes after them.", "values": {"electron_mass_mₑ": 3.6, "electron_masses_by_direction_mₑ": {"along b": 2.6, "along a": 4.1, "along c": 5.2}, "electron_density_of_states_mass_mₑ": 2.3, "effective_density_of_conduction_states_at_300_K_per_cm3": 8.8e+19, "conduction_bottom_at": "Γ", "distance_to_the_next_conduction_band_of_its_spin_eV": 0.01, "distance_to_the_conduction_bottom_of_the_other_spin_eV": 0.08, "hole_mass_mₑ": "over 50", "hole_masses_by_direction_mₑ": {"along b": "over 50", "along a": "over 50", "along c": "over 50"}, "hole_density_of_states_mass_mₑ": 26, "effective_density_of_valence_states_at_300_K_per_cm3": 3.3e+21, "valence_top_at": "zone-boundary point k = (0, 1, 0)", "distance_to_the_next_valence_band_of_its_spin_eV": 0.0, "distance_to_the_valence_top_of_the_other_spin_eV": 0.14}, "structure": {"cell": {"a": 8.122, "b": 11.177, "c": 8.392}, "sites": [["Rb", "4a", 0, 0, 0], ["Rb", "4c", 0.25, 0.25, 0.25], ["Np", "4b", 0, 0, 0.5], ["Np", "4d", 0.25, 0.25, 0.75], ["O", "4e", 0, 0.25, 0.831], ["O", "8h", 0, 0.0804, 0.3101], ["O", "16j", 0.1966, 0.1221, 0.5844]], "relaxed_in": "r²SCAN", "starting_structure": "a guess, made by putting other elements into another crystal's structure, and relaxing or resizing it with learned potentials"}, "ground_state": {"method": "r²SCAN", "program": "dft", "energy_above_hull_meV_per_atom": 0, "magnetic_order": "ferrimagnetic"}, "notes_on_the_results": {"notes": ["The valence band comes within 0.02 eV of its top at Γ too.", "Holes, whose edge lies at the zone-boundary point k = (0, 1, 0): 340 mₑ along b, 2400 along a and 3700 along c, with a harmonic mean of 830. Their band comes within 0.02 eV of that edge at Γ, where the gap counts as direct. Their density-of-states mass, that of one band with both spins which would hold as many carriers as all their valleys do, is 25.8 mₑ. At the edge's own wavevector, the next band of its spin lies 0.02 eV lower. Among the states within 0.1 eV of the edge, that vertical distance falls to zero. The other spin's edge lies about 0.14 eV lower.", "HSE06 puts the conduction bottom at zone-boundary point k = (0, 0.5, 0.5), so the electrons' masses may differ from these.", "HSE06 puts the valence top at Γ, so the holes' masses may differ from these.", "The gap of these bands, 1.49 eV, is well under HSE06's, 3.48, so their edges may be other states than the real ones, or have other shapes."], "on_the_method": {"known_error": "We have no test on magnets or on bands as narrow as its electrons' and holes', whose masses depend strongly on the functional, and whose real carriers often hop as small polarons."}}, "run_times": {"this_property": ["r²SCAN single point with band energies, 5 runs (22 atoms, 128 k-points, spin-polarised): from 72 s (bands at 70 k-points) to 4.1 min (bands at 320 k-points) on 16 vCPUs (Intel Xeon), summing to 13 min.", "BoltzTraP2, band interpolation and Boltzmann transport (22 atoms, 16 bands, 241 irreducible k-points): 8 s on 4 vCPUs (AMD EPYC).", "Together these used 3.5 vCPU-hours."]}}